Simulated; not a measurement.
{"film": "amorphous InGaZnO₄", "defect": "one F in place of an O", "series": "F atoms in place of O in amorphous InGaZnO₄, from site to site", "method": "Plane-wave PAW DFT in our DFT code, at the one k-point (¼, ¼, ¼) and at the film's own fixed lattice. r²SCAN found the structures, with the middle of a smooth cutoff at 330 eV in the searches and then at 540 eV. HSE06, DD-PBE0 and HISS are single points at those structures, at 510 eV. DD-PBE0 has 1/ε∞ = 0.276 of exact exchange, by the film's calculated ε∞, and HISS is a double range-separated hybrid. An even number of electrons was relaxed without spin, and then tested for a lower magnetic state in r²SCAN, but not in the hybrids. \"HSE06, relaxed\" is no single point, but has each structure converged again in HSE06. At each charge DFT relaxed starting structures about the site. Where a first round of those gave a form of the wanted sort, with an even number of electrons, a learned potential proposed more. The lowest form of that sort was taken, which needn't be the lowest in the cell. Where hops were searched, it then settled, step by step, into any lower minimum that it reaches with its charge kept, either over less than 0.2 eV or, if that minimum is no hop away, by a way no higher than its lowest hop. The film wasn't annealed about it. At +1 it's the ion F⁻ at the chosen O's site, or within 2.5 Å of it. At −1, r²SCAN searched for a form that traps two further electrons on metals, of which one lies within 4.2 Å of that site or of the ion. Where there is none, or the level (+1/−1) lies over the conduction edge, it's a shallow donor as far as this search shows, and any such trap is at most metastable. Its starts had the ion at or beside its site, so that form and level are for an ion that has had no time to diffuse away. Parting into a neutral vacancy and a distant ion is often lower, and is estimated apart, where both were calculated. That adds the vacancy's formation energy to that of the added ion that is its cell's lowest in r²SCAN, with no interaction or barrier. Charge 0 wasn't searched, since all three traps of one electron that we tested gave it to the band in a larger cell. A formation energy has the Fermi level at the same method's conduction edge, counts F from ½F₂ and O from ½O₂ at rest, and has Kumagai and Oba's correction for a charge's images. A level (q/q′) is the Fermi level at which those charges' lowest forms tie. Unless they say otherwise, levels are counted from the same method's conduction edge in the perfect cell, with its atoms at rest, so a positive one is in the band. The valence edge is that cell's highest filled level, and a level under it means that the holes would rather be in the band. Two charges' forms may lie at different places, and what is calculated from both then includes the energy of that move. The edges are from a 2×2×2 mesh through Γ. Electrons that spread over more than a quarter of the atoms are the band's, and give no value. Atoms' charges and spins, lengths and harmonic wavenumbers are r²SCAN's, the last with all but the defect's own atoms held. A free energy adds the ideal gases, those atoms' modes and an O₂'s spin states, less the chosen O's three modes for each O of the film that those atoms include or replace, and no other change in the film's vibrations or edges. To see whether the glass itself had relaxed, each of r²SCAN's forms was undone and relaxed, which can miss a gain. A form one hop away wasn't, and may include one. It's the end of a hop that was recorded, and others may end lower. In, Ga and Zn count as bonded to O, F or N within 2.65, 2.35 and 2.5 Å, and to Cl within 0.35 more. Two anions are bonded within 2.1 Å, or 2.3 with Cl. A metal's count of O leaves out an added O₂. Its bond to O is broken or made if it passes that length by 0.15 Å on both sides. Coordinates are in Å from the middle of the defect's anions, or from the O that has most of a lone hole, as are a form's distances to the chosen site and to other forms. The film's change leaves out any atom that is added or taken out, with its bonds.", "film's_making": "The film is modelled by 8 cubic, periodic and stoichiometric cells of 168 atoms, with no surface and no hydrogen of their own. A learned potential cooled each from a melt, at 10 K/ps from 1,900 to 700 K, at no pressure. r²SCAN relaxed the cells to zero pressure, though a cube keeps a shear stress of about 1 GPa, and aged them: it put a vacancy (neutral, and +2) or a proton at each O, or a hydride beside each metal atom, relaxed, undid that and relaxed again, and kept any form that was over 0.04 eV lower with no O–O or metal–metal bond. A wider search can still find lower ones. A sputtered or ALD film isn't made so, and its structure may differ.", "known_errors": "At 30 sites of ten such defects in three compositions, r²SCAN's search was repeated with up to twice the starts and other random shakes. Of their 55 forms, 51 kept their energy within 0.05 eV. The other four differed by 0.3 to 0.5 eV (20 to 35% of r²SCAN's mean gap), two each way, so a search can miss a lower form. The two that fell were among the five traps beside F or Cl, so the level (+1/−1) may well be too high, there by 0.15 eV. In cells four times as large, relaxed again in r²SCAN at the lower cutoff and with no new search, 55 formation energies moved by 0.13 eV, and 39 levels by 0.12 (root mean squares; both about 9% of that gap). Those of charged added O, of two holes and of two trapped electrons moved by up to 0.5. At the same structures, 16 r²SCAN levels differed in VASP by 0.04 eV, and 47 formation energies by 0.08 (root mean squares; 3 and 6% of that gap). From each method's conduction edge, 27 two-electron levels of added O, and of N, F or Cl in an O's place, lay on average 0.60 eV higher in r²SCAN than in the RPA with G₀W₀'s edge, and 0.42 higher in HSE06 (20 and 14% of G₀W₀'s gap). DD-PBE0's and HISS's differed from the RPA's by 2 and 4% of it (root mean squares).", "lab_check": "No energy or level of this defect in an amorphous film was compared with a measurement, so those and their trends with composition are unchecked. In crystals, the enthalpies of making ZnF₂ and GaF₃ from their metals' oxides and F₂, with O₂ given off, were compared with measured ones, at 298 K and with r²SCAN's harmonic modes. HSE06's were 2.5% off (0.05 eV for each F; a root mean square), within our bar of 0.2 eV, r²SCAN's and DD-PBE0's 3%, and HISS's 6%. In crystalline In₂O₃ and ZnO, r²SCAN's search found no form that traps further electrons. That agrees with measured films of In₂O₃ and (Mg,Zn)O, in which F is a shallow donor, though most of their F gives no carrier. HSE06's gap of amorphous InGaZnO₄ is 21% under measured ones, and DD-PBE0's and HISS's are 8 to 9% over.", "cell": {"atoms": "In24 Ga24 Zn24 O96", "side_Å": 12.93, "film's_density_g/cm³": 5.84}, "site": "cell 2, site 148 (In2GaZn), an O that was chosen at random, apart from its cell's others", "that_O_in_the_perfect_film": {"its_metals_(and_how_many_O_each_has)": "Ga at 1.90 Å (5 O), Zn at 2.13 Å (6 O), In at 2.18 Å (6 O), In at 2.25 Å (6 O)", "Bader_charge_e": -1.31, "electron's_potential_energy_over_the_mean_at_O_eV": -0.01, "atoms_within_3.5_Å_of_it_xyz": "O 0.00 0.00 0.00; Ga 1.48 0.93 -0.74; Zn -1.92 0.70 -0.59; In -0.86 -1.11 1.67; In 0.26 -1.68 -1.48; O 0.95 0.19 -2.48; O 0.10 -2.72 0.38; O -1.62 -0.89 -2.09; O 2.23 1.35 1.00; O -2.76 -0.30 0.92; O -1.82 2.55 0.28; O 1.09 2.76 -1.07; O 0.52 -0.68 3.21; Zn -0.83 0.54 -3.23; O -1.48 2.15 -2.28"}, "cell's_gap_eV": {"r²SCAN": 1.43, "HSE06": 2.58, "DD-PBE0": 3.53, "HISS": 3.49, "HSE06, relaxed": 2.64}, "calculated_static_permittivity_in_the_correction": 13.1, "charges": [{"charge": "+1", "starting_structures": "26", "it_is": "a fluoride ion", "its_anions": [{"atom": "F", "its_metals_(and_how_many_O_each_has)": "Ga at 1.98 Å (4 O), In at 2.35 Å (5 O), In at 2.36 Å (5 O)", "Bader_charge_e": -0.8}], "from_the_chosen_site_Å": 0.2, "film's_change": {"furthest_move": "O by 1.12 Å", "move_over_0.5_Å": "3 O, 2 Zn and 1 In", "bonds_broken": "1 In–O, 1 Ga–O and 1 Zn–O", "bonds_made": "1 In–O, 2 Ga–O and 2 Zn–O"}, "atoms_within_3.5_Å_xyz": "F 0.00 0.00 0.00; Ga 1.48 0.98 -0.88; In 0.11 -1.78 -1.54; In -1.07 -1.19 1.74; Zn -2.34 0.70 -0.60; O 0.78 0.11 -2.46; O 2.10 1.38 0.88; O -0.09 -2.67 0.38; O -1.78 -0.92 -1.94; O 0.11 -0.13 2.97; O -2.88 -0.34 0.97; O 0.85 2.72 -1.15; O -1.93 2.40 0.33; Zn -1.04 0.49 -3.19", "its_own_atoms'_wavenumbers_cm⁻¹": [361, 294, 182], "formation_energy_eV": {"r²SCAN": -1.06, "HSE06": -0.78, "DD-PBE0": -0.38, "HISS": -0.4, "HSE06, relaxed": -0.73}, "of_which_the_images'_correction_in_r²SCAN_eV": 0.1, "to_add_for_a_free_energy_eV": {"against": "1 bar of F₂ and 0.2 bar of O₂"}}, {"charge": "−1", "starting_structures": "42, of which 28 shared their charge with a band, or had no bond to hold it", "it_is": "a fluoride ion, with two electrons trapped near it", "its_anions": [{"atom": "F", "its_metals_(and_how_many_O_each_has)": "Ga at 1.88 Å (4 O), In at 2.17 Å (5 O), In at 2.63 Å (4 O)", "Bader_charge_e": -0.8}], "trapped_electrons": {"of_the_highest_filled_level": "In with 4 O has 26% (and gains 0.78 e), Zn with 4 O has 12% (and gains 0.25 e)", "closest_of_those_metals": "In–Zn at 2.69 Å, against 3.08 in the perfect film"}, "from_the_chosen_site_Å": 1.37, "film's_change": {"furthest_move": "O by 0.83 Å", "move_over_0.5_Å": "1 O and 1 Zn", "bonds_broken": "1 In–O and 1 Zn–O", "bonds_made": "1 Ga–O and 1 Zn–O"}, "atoms_within_3.5_Å_xyz": "F 0.00 0.00 0.00; Ga 0.55 1.55 -0.92; In -0.86 -1.21 -1.58; O 1.11 2.03 0.89; O -1.10 -2.27 0.25; O -0.24 0.75 -2.50; In -2.12 -0.47 1.49; O 2.24 0.85 -1.52; O 1.20 -2.16 -1.45; Ga 2.65 -1.01 -1.21; O 2.98 -0.77 0.57; Zn 0.69 -3.12 0.24; O -0.72 -0.09 3.13; Zn 0.39 1.59 2.84; O -2.75 -0.31 -1.94; In 3.06 1.35 0.77; O -0.12 3.29 -1.15", "its_own_atoms'_wavenumbers_cm⁻¹": [472, 355, 148], "trapped_electrons'_Kohn–Sham_level_from_the_conduction_edge_eV": {"r²SCAN": -0.04, "HSE06": -0.52, "DD-PBE0": -1.33, "HISS": -0.91, "HSE06, relaxed": -0.7}, "formation_energy_eV": {"r²SCAN": 0.51, "HSE06": 0.38, "DD-PBE0": 0.02, "HISS": 0.31, "HSE06, relaxed": 0.34}, "of_which_the_images'_correction_in_r²SCAN_eV": 0.08, "to_add_for_a_free_energy_eV": {"against": "1 bar of F₂ and 0.2 bar of O₂", "100 °C": -0.05}}], "between_the_charges'_forms_in_r²SCAN_Å": {"+1 and −1": 1.2}, "levels_from_the_conduction_edge_eV": {"(+1/−1)": {"r²SCAN": 0.79, "HSE06": 0.58, "DD-PBE0": 0.2, "HISS": 0.35, "HSE06, relaxed": 0.53}}, "stablest_of_these_charges_at_the_conduction_edge,_before_any_hop": {"r²SCAN": "+1", "HSE06": "+1", "DD-PBE0": "+1", "HISS": "+1", "HSE06, relaxed": "+1"}, "those_methods_agree_on_it": true, "formation_energy_of_this_site's_bare_vacancy,_before_any_settling_elsewhere,_by_charge_eV": {"+2": {"r²SCAN": 3.65, "HSE06": 3.86, "DD-PBE0": 4.7, "HISS": 4.91, "HSE06, relaxed": 3.92}, "0": {"r²SCAN": 3.95, "HSE06": 3.76, "DD-PBE0": 3.83, "HISS": 4.26, "HSE06, relaxed": 3.75}}, "energy_of_filling_it_from_½F₂,_with_electrons_at_the_conduction_edge_eV": {"from charge 0 to +1": {"r²SCAN": -5.01, "HSE06": -4.54, "DD-PBE0": -4.21, "HISS": -4.65, "HSE06, relaxed": -4.49}, "from charge +2 to +1": {"r²SCAN": -4.71, "HSE06": -4.64, "DD-PBE0": -5.08, "HISS": -5.31, "HSE06, relaxed": -4.65}}, "if_it_parts_into_that_vacancy_and_a_distant_ion": {"added_ions_compared_in_this_cell": 4, "formation_energy_of_the_lowest_at_−1_eV": {"r²SCAN": -3.25, "HSE06": -3.26, "DD-PBE0": -3.72, "HISS": -3.92, "HSE06, relaxed": -3.28}, "its_sum_with_the_neutral_vacancy's_eV": {"r²SCAN": 0.7, "HSE06": 0.5, "DD-PBE0": 0.11, "HISS": 0.34, "HSE06, relaxed": 0.47}, "that_sum_over_the_searched_form_at_−1_eV": {"r²SCAN": 0.2, "HSE06": 0.12, "DD-PBE0": 0.09, "HISS": 0.03, "HSE06, relaxed": 0.14}, "level_(+1/−1)_with_that_sum,_from_the_conduction_edge_eV": {"r²SCAN": 0.88, "HSE06": 0.64, "DD-PBE0": 0.25, "HISS": 0.37, "HSE06, relaxed": 0.6}}, "notes": ["At charge +1, this is the form into which it settled while its hops were searched, 0.07 eV under the first search's lowest in r²SCAN. ", "At charge −1, in r²SCAN, the highest filled level lies over the conduction edge or within 0.3 eV of it, so in a larger cell the band may take its electrons.", "In r²SCAN, HSE06, DD-PBE0, HISS and relaxed HSE06 it's a shallow donor here, unless the ion can leave its site behind, and this form at −1 is at most metastable."], "note_on_the_runs": "A run of rough relaxations has up to four, with the time of all and the steps of the longest.", "run_times": ["rough r²SCAN relaxations of a search, in our DFT code, 31 runs (168 atoms): 65 to 2,008 s each on 4 vCPUs (AMD EPYC, Intel Xeon).", "relaxations with a learned potential, and not DFT (168 atoms): 6 s on one shared H100.", "r²SCAN relaxation and single point, in our DFT code, 7 runs (168 atoms): 148 to 623 s each on 8 vCPUs (AMD EPYC, Intel Xeon).", "single points in HSE06, DD-PBE0, HISS, with the search for lower states, in our DFT code, 4 runs (168 atoms): 44 to 56 s each on one H100.", "HSE06 relaxation and single point, in our DFT code, 3 runs (168 atoms): 23 to 24 s each on one H100.", "r²SCAN force constants by finite differences, in our DFT code, 4 runs (168 atoms): 171 to 691 s each on 8 vCPUs (AMD EPYC, Intel Xeon).", "the molecule F₂ in each method, with its modes, in our DFT code (2 atoms): 120 s on 8 vCPUs (AMD EPYC).", "the molecule O₂ in each method, in our DFT code (2 atoms): 231 s on 8 vCPUs (AMD EPYC).", "HSE06 relaxation and single point, in our DFT code (168 atoms): 28 s on one H200.", "single points in r²SCAN, HSE06, DD-PBE0, HISS, with the search for lower states, in our DFT code (168 atoms): 114 s on one H200.", "single points in HSE06, with the search for lower states, in our DFT code (168 atoms): 34 s on one H200."]}